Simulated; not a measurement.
{"material": "amorphous SiO₂/largely crystalline HfO₂ with an oxide layer of 75% Ra and 25% Ta", "family": "dipole layers between amorphous silica and largely crystalline hafnia", "design": {"dopant": "Ra", "codopant": "Ta", "share": 25}, "added_cations_1e14_per_cm2": {"Ra": 5.44, "Ta": 1.81}, "method": "Learned potentials made this structure. NEP89 quenched the two films, and PET-MAD relaxed them, and then, with every mass set to 25 u, melted the middle of the stack at 5000 K, held it at 3200 K for 4.5 ps, cooled it to 1400 K in 9 ps and then to 100 K, and relaxed it. r²SCAN at 500 eV (PAW, Γ point, dipole correction) then relaxed it for up to 12 steps, towards 0.12 eV/Å. Atoms tagged 0 stayed where the potentials put them, and those tagged 2 moved as one body. The undoped stacks' and crystalline oxides' values were calculated beforehand in the DFT code, with the same PAW files. A threshold shift is the vacuum step of a blank, which is the same stack with a layer of HfO₂, less this stack's.", "check_against_measurements": "This method missed its check: for six elements, differences between mean shifts were 0.32 V off, where 0.25 was allowed and predicting no change gives 0.44. That supports a large change's direction, and not its size. The other quantities are unchecked. No measured shift was compared for Ra.", "limits": "There is no silicon channel, gate metal or fixed charge, and the layer was put at the interface by hand. The potentials have no explicit long-range electrostatics. PET-MAD's energies favour large dipoles more than r²SCAN's do, so it probably exaggerates differences between layers. The slab's free faces can set its gap. The melt's height is fixed by an assumed volume for each oxide, which the added thickness mostly repeats.", "note": "This is one small glass. Its step scatters from glass to glass by 0.6 to 1.2 V, depending on the layer, so only the mean of many is a prediction. A state's shares are as the DFT code divides it among the atoms, and another division would give other shares.", "zero_of_the_shifts": "The blank only adds HfO₂ to HfO₂, which should shift nothing, yet its vacuum step lies 0.26 ± 0.05 V from that of the stack with no layer, for an unknown cause. So the zero of these shifts is unsure by about that much, and those from the blank were mostly more negative than the measured ones.", "threshold_shift_of_all_cells_V": {"mean": -0.951, "standard_error": 0.089, "cells": 128, "mean_from_the_stack_with_no_layer": -0.686}, "r2SCAN": {"vacuum_step_hafnia_less_silica_eV": -0.979, "slab_gap_eV": 3.76, "highest_filled_state_shares": {"Si": 0.0, "O": 0.95, "Hf": 0.04, "Ra": 0.0, "Ta": 0.0}, "lowest_empty_state_shares": {"Si": 0.02, "O": 0.51, "Hf": 0.39, "Ra": 0.08, "Ta": 0.01}, "threshold_shift_V": -0.816, "largest_force_left_eV_per_angstrom": 0.427, "dopants": {"Ra": {"effective_coordination_number": 6.46, "oxygen_bond_angstrom": 2.786, "share_of_its_oxygens_on_Si": 0.2, "share_of_its_oxygens_on_Hf": 0.8}, "Ta": {"effective_coordination_number": 5.04, "oxygen_bond_angstrom": 1.942, "share_of_its_oxygens_on_Si": 0.18, "share_of_its_oxygens_on_Hf": 0.64}}, "Si_O_Si_bridges": 45, "oxygens_on_one_Si": 7, "O_O_bonds": 0}, "structure_from_the_learned_potentials": {"cell_angstrom": [10.5, 10.5, 30.0], "elements": "Si O O Si O O Si O O O O O O O O O O O Si Si O Si O O O O Si Si O O Si O O Si Si O Si O Si Si O O O O Si Si O O O O O O O Si Si O O O Si Si Si O O Si O O O Si O O O Si O O O O Hf O O O O Hf O O O O Hf O O O O O O Hf O Hf O O Hf O O O O Hf Hf Hf Hf Hf O Hf Hf Hf Hf O Hf Hf Hf O Hf O O O O Hf O Hf O O O O O O O O O O Hf O O Hf O Hf O O O O Ra O O Ra Ra O Ra O Ra O Ta Ta O O O Ra O", "tags": "0010011010001101100100001001101110110010011110000110110111001001011101011112112111121122221212222122122211212111212211221112211122121222112221121111111111111111111", "positions_angstrom": [[9.808, 4.388, 6.058], [6.827, 3.411, 7.852], [8.714, 1.444, 11.998], [0.954, 9.727, 6.506], [6.502, 7.398, 5.51], [6.003, 7.882, 11.376], [2.953, 4.487, 9.229], [2.878, 5.903, 8.414], [8.572, 7.656, 9.827], [0.759, 0.532, 5.52], [5.803, 4.938, 6.062], [9.678, 7.114, 7.514], [4.987, 5.869, 12.33], [5.136, 10.238, 10.759], [9.866, 4.404, 7.673], [5.058, 6.385, 9.67], [1.856, 8.513, 14.322], [4.779, 7.23, 7.347], [6.358, 0.833, 6.494], [2.394, 8.466, 12.819], [8.28, 4.0, 5.664], [10.03, 7.358, 5.951], [0.396, 3.266, 5.566], [7.738, 0.859, 7.393], [6.178, 4.351, 10.378], [0.888, 8.255, 5.825], [6.811, 3.658, 6.256], [1.872, 0.95, 12.169], [8.081, 4.571, 15.251], [4.859, 0.7, 7.21], [10.368, 4.192, 9.186], [9.76, 7.129, 12.166], [2.634, 6.436, 16.08], [3.263, 0.778, 7.644], [5.803, 3.39, 9.157], [3.115, 4.775, 10.824], [3.914, 7.117, 8.69], [10.159, 9.804, 7.528], [4.686, 8.739, 10.965], [6.037, 6.415, 6.705], [4.265, 3.652, 8.671], [4.039, 8.697, 12.557], [5.618, 1.964, 9.93], [1.467, 3.851, 9.11], [3.314, 5.554, 12.205], [0.844, 1.93, 6.371], [7.196, 6.24, 7.864], [6.655, 10.052, 5.513], [10.175, 5.834, 5.384], [3.377, 1.459, 11.671], [9.552, 3.051, 10.002], [2.39, 1.992, 6.934], [3.646, 8.371, 9.727], [4.338, 1.098, 10.402], [7.415, 8.677, 5.907], [2.36, 6.925, 12.226], [10.019, 5.507, 10.113], [3.242, 0.897, 9.235], [9.21, 0.554, 8.04], [8.287, 7.394, 8.282], [9.688, 1.605, 10.694], [6.299, 2.237, 5.649], [8.869, 8.301, 5.263], [9.303, 7.704, 13.608], [10.222, 1.77, 7.57], [7.577, 5.948, 11.421], [9.13, 0.495, 9.646], [5.999, 5.906, 10.916], [7.6, 8.695, 7.549], [7.736, 7.377, 13.933], [2.43, 9.941, 7.174], [8.994, 6.492, 10.883], [8.118, 1.48, 15.124], [1.702, 1.166, 18.313], [9.973, 3.019, 16.772], [6.336, 8.971, 24.726], [8.15, 0.34, 13.473], [2.628, 2.503, 20.717], [2.837, 8.974, 24.728], [4.352, 3.708, 19.305], [10.182, 7.214, 20.128], [9.593, 9.15, 19.493], [10.198, 8.9, 16.674], [4.582, 6.569, 22.723], [9.67, 2.296, 20.285], [6.764, 3.086, 17.379], [4.58, 2.571, 24.3], [9.834, 6.532, 24.685], [1.084, 9.293, 22.914], [2.834, 3.719, 24.737], [5.206, 7.609, 15.376], [6.331, 1.278, 24.671], [6.228, 0.155, 21.063], [2.834, 10.408, 23.194], [1.076, 1.323, 22.715], [6.336, 10.409, 23.198], [4.58, 1.318, 22.714], [6.508, 2.548, 20.16], [9.835, 10.413, 23.201], [9.836, 8.976, 24.732], [9.973, 4.884, 21.149], [4.585, 9.291, 22.909], [8.084, 1.322, 22.718], [4.586, 7.825, 24.304], [1.163, 6.318, 19.148], [0.717, 3.189, 20.908], [1.081, 2.571, 24.305], [2.739, 10.03, 18.879], [6.329, 3.72, 24.727], [2.75, 2.89, 18.42], [5.892, 8.03, 13.576], [8.439, 6.14, 20.49], [8.087, 7.825, 24.305], [2.816, 3.267, 16.501], [6.332, 5.159, 23.204], [2.833, 5.16, 23.21], [6.217, 4.346, 19.135], [3.003, 6.941, 18.99], [1.085, 7.827, 24.31], [9.832, 1.28, 24.675], [9.518, 10.232, 21.09], [4.6, 8.998, 18.233], [2.446, 8.971, 16.888], [9.834, 5.162, 23.211], [8.087, 6.571, 22.722], [4.062, 7.298, 17.224], [1.045, 9.102, 19.2], [7.875, 7.892, 19.543], [8.085, 4.045, 22.917], [8.088, 9.294, 22.912], [4.216, 1.211, 18.648], [2.834, 6.532, 24.681], [8.284, 0.14, 18.79], [2.83, 1.278, 24.665], [1.083, 4.046, 22.923], [6.337, 6.529, 24.675], [8.038, 1.193, 20.53], [5.443, 5.894, 17.756], [4.579, 4.042, 22.912], [8.082, 2.573, 24.304], [9.831, 3.722, 24.737], [4.558, 1.667, 20.613], [0.403, 6.462, 17.356], [1.08, 6.574, 22.727], [8.13, 5.131, 18.82], [2.998, 4.675, 13.483], [6.172, 0.251, 17.223], [10.228, 6.994, 14.736], [1.549, 1.532, 13.615], [4.787, 4.355, 15.28], [0.908, 4.446, 14.861], [9.393, 9.348, 13.647], [0.779, 0.76, 15.937], [1.361, 4.283, 19.247], [8.093, 6.871, 16.811], [6.483, 5.4, 20.897], [1.13, 7.836, 16.069], [8.252, 3.072, 16.225], [6.439, 9.923, 13.688], [1.816, 9.766, 12.051], [3.351, 10.364, 20.786], [5.329, 8.048, 20.559], [0.733, 1.385, 11.09]]}, "structure_after_r2SCAN": {"cell_angstrom": [10.5, 10.5, 30.0], "elements": "Si O O Si O O Si O O O O O O O O O O O Si Si O Si O O O O Si Si O O Si O O Si Si O Si O Si Si O O O O Si Si O O O O O O O Si Si O O O Si Si Si O O Si O O O Si O O O Si O O O O Hf O O O O Hf O O O O Hf O O O O O O Hf O Hf O O Hf O O O O Hf Hf Hf Hf Hf O Hf Hf Hf Hf O Hf Hf Hf O Hf O O O O Hf O Hf O O O O O O O O O O Hf O O Hf O Hf O O O O Ra O O Ra Ra O Ra O Ra O Ta Ta O O O Ra O", "tags": "0010011010001101100100001001101110110010011110000110110111001001011101011112112111121122221212222122122211212111212211221112211122121222112221121111111111111111111", "positions_angstrom": [[9.808, 4.388, 6.058], [6.827, 3.411, 7.852], [8.911, 1.325, 12.082], [0.954, 9.727, 6.506], [6.502, 7.398, 5.51], [6.117, 7.812, 11.192], [2.973, 4.486, 9.228], [2.878, 5.903, 8.414], [8.623, 7.653, 9.807], [0.759, 0.532, 5.52], [5.803, 4.938, 6.062], [9.678, 7.114, 7.514], [5.163, 5.826, 12.276], [5.222, 10.198, 10.698], [9.866, 4.404, 7.673], [5.04, 6.317, 9.629], [2.027, 8.245, 14.311], [4.779, 7.23, 7.347], [6.358, 0.833, 6.494], [2.572, 8.256, 12.82], [8.28, 4.0, 5.664], [10.03, 7.358, 5.951], [0.396, 3.266, 5.566], [7.738, 0.859, 7.393], [6.295, 4.378, 10.306], [0.888, 8.255, 5.825], [6.811, 3.658, 6.256], [1.887, 0.672, 12.1], [8.671, 3.967, 15.298], [4.859, 0.7, 7.21], [10.407, 4.138, 9.176], [9.95, 7.138, 12.036], [2.915, 5.836, 15.716], [3.263, 0.778, 7.644], [5.801, 3.394, 9.158], [3.197, 4.665, 10.81], [3.914, 7.117, 8.69], [10.159, 9.804, 7.528], [4.776, 8.699, 10.934], [6.037, 6.415, 6.705], [4.265, 3.652, 8.671], [4.215, 8.579, 12.534], [5.597, 2.0, 9.99], [1.503, 3.826, 9.067], [3.516, 5.377, 12.214], [0.844, 1.93, 6.371], [7.196, 6.24, 7.864], [6.655, 10.052, 5.513], [10.175, 5.834, 5.384], [3.4, 1.269, 11.709], [9.689, 2.98, 10.062], [2.39, 1.992, 6.934], [3.69, 8.371, 9.715], [4.367, 1.042, 10.414], [7.415, 8.677, 5.907], [2.571, 6.731, 12.225], [10.067, 5.469, 10.057], [3.276, 0.886, 9.232], [9.21, 0.554, 8.04], [8.287, 7.394, 8.282], [9.769, 1.495, 10.71], [6.299, 2.237, 5.649], [8.869, 8.301, 5.263], [9.563, 7.496, 13.559], [10.222, 1.77, 7.57], [7.68, 5.941, 11.39], [9.081, 0.485, 9.634], [6.094, 5.938, 10.833], [7.6, 8.695, 7.549], [7.996, 7.132, 13.836], [2.43, 9.941, 7.174], [9.091, 6.483, 10.837], [8.573, 1.072, 15.266], [1.958, 0.309, 18.214], [10.524, 2.324, 16.758], [6.772, 7.918, 24.314], [8.432, 0.137, 13.57], [3.095, 1.577, 20.473], [3.274, 7.92, 24.316], [4.63, 2.893, 19.033], [10.537, 6.197, 19.853], [10.054, 8.1, 19.068], [10.481, 8.016, 16.897], [5.019, 5.515, 22.311], [10.022, 1.32, 19.884], [6.859, 2.264, 17.014], [5.017, 1.517, 23.887], [10.27, 5.479, 24.272], [1.521, 8.24, 22.502], [3.271, 2.666, 24.325], [5.531, 7.192, 15.207], [6.768, 0.224, 24.258], [6.646, -0.85, 20.682], [3.271, 9.355, 22.782], [1.513, 0.269, 22.302], [6.773, 9.355, 22.785], [5.017, 0.264, 22.302], [6.871, 1.572, 19.714], [10.272, 9.359, 22.788], [10.272, 7.922, 24.32], [10.386, 3.84, 20.73], [5.022, 8.238, 22.496], [8.521, 0.268, 22.306], [5.022, 6.771, 23.892], [1.587, 5.369, 18.915], [1.134, 2.125, 20.497], [1.518, 1.517, 23.892], [3.067, 9.164, 18.657], [6.766, 2.666, 24.315], [3.12, 1.969, 18.07], [6.142, 7.746, 13.464], [8.855, 5.028, 20.012], [8.524, 6.771, 23.893], [3.241, 2.394, 16.19], [6.769, 4.106, 22.791], [3.269, 4.106, 22.798], [6.429, 3.394, 18.702], [3.431, 5.926, 18.664], [1.521, 6.773, 23.897], [10.269, 0.227, 24.263], [9.916, 9.239, 20.679], [4.923, 8.167, 17.974], [2.71, 8.214, 16.757], [10.271, 4.109, 22.799], [8.524, 5.517, 22.31], [4.374, 6.536, 16.947], [1.551, 8.017, 19.166], [8.304, 6.765, 19.123], [8.522, 2.991, 22.505], [8.525, 8.24, 22.5], [4.51, 0.344, 18.337], [3.271, 5.478, 24.268], [8.632, -0.885, 18.406], [3.267, 0.224, 24.253], [1.52, 2.993, 22.51], [6.774, 5.476, 24.263], [8.434, 0.147, 20.109], [5.789, 5.075, 17.342], [5.016, 2.988, 22.5], [8.519, 1.52, 23.892], [10.268, 2.668, 24.324], [4.974, 0.733, 20.28], [0.824, 5.567, 17.13], [1.517, 5.52, 22.314], [8.549, 3.947, 18.192], [3.323, 4.358, 13.384], [6.502, -0.485, 16.848], [10.472, 6.621, 14.568], [1.418, 1.21, 13.516], [5.216, 3.53, 14.953], [1.172, 3.708, 14.663], [9.662, 9.117, 13.785], [0.859, -0.002, 15.837], [1.788, 3.342, 18.953], [8.218, 6.303, 16.479], [6.945, 4.387, 20.454], [1.419, 7.095, 15.938], [8.758, 2.704, 16.571], [6.734, 9.647, 13.749], [1.941, 9.504, 11.995], [3.746, 9.42, 20.529], [5.748, 7.05, 20.176], [0.824, 1.11, 10.939]]}, "run_times": ["melt and quench of 2 cells with the learned potential PET-MAD, 64 runs (163 atoms): 2,093 to 5,482 s each on 4 vCPUs (AMD EPYC, Intel Xeon).", "r²SCAN relaxation, 128 runs (163 atoms): 359 to 2,235 s each on 16 vCPUs (AMD EPYC, Intel Xeon).", "HSE06 single point, 4 runs (163 atoms): 521 to 1,198 s each on 16 vCPUs (AMD EPYC, Intel Xeon)."]}